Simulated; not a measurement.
{"formula": "ZnIn2TeSe3", "space_group": "P1", "property": "Pockels effect", "method": {"name": "r²SCAN perturbation theory for χ⁽²⁾, the Raman tensors and the Born charges, and r²SCAN+rVV10 finite displacements for the vibrations at Γ, in a clamped cell at 0 K and at low optical frequency", "program": "The DFT code, with our own scripts for combining those by Veithen, Gonze and Ghosez's formula", "known_error": "In our tests on three crystals whose gaps in r²SCAN are under 1.5 eV, CdSe's r was 0.9 times the measured one, GaAs's 1.4 times, and CuCl's had the wrong sign."}, "notes": ["r is in Voigt's notation, with x along a, y along b and z normal to both. Symmetry gives the entries that aren't listed, and all change sign in the inverted crystal.", "Each largest value is over all polarisations of the light and directions of the field. The field's sense, which isn't given, is the one that makes r positive, and its parts' signs follow that.", "A field E changes the refractive index n by −n³rE/2.", "The electrons' and the ions' parts are given for the six largest entries only.", "The values leave out spin–orbit coupling.", "The remaining notes are on the crystal's structure and ground state.", "The gap in r²SCAN+rVV10 is typically 20 to 30% too narrow, by our tests."], "structure": {"cell": {"a": 5.817, "b": 5.836, "c": 7.105, "alpha": 113.3, "beta": 113.18, "gamma": 90.82}, "sites": [["Zn", "1a", 0, 0, 0], ["In", "1a", 0.2588, 0.7745, 0.5139], ["In", "1a", 0.4881, 0.5154, 0.0026], ["Te", "1a", 0.8619, 0.3536, 0.2822], ["Se", "1a", 0.0892, 0.1414, 0.7466], ["Se", "1a", 0.385, 0.9214, 0.26], ["Se", "1a", 0.6464, 0.6243, 0.7455]], "relaxed_in": "r²SCAN+rVV10", "starting_structure": "a calculated one from the Open Quantum Materials Database"}, "values": {"largest_r_pm_per_V": 6.2, "largest_n3r_pm_per_V": 124, "largest_n3r_over_the_permittivity_along_the_field_pm_per_V": 11.4, "of_the_largest_r": {"light_polarised": "at θ = 61° from z and φ = 47° from x", "field": "at θ = 43° from z and φ = 46° from x", "electrons_part_pm_per_V": 4.89, "ions_part_pm_per_V": 1.31, "clamped_permittivity_along_the_field": 10.9, "vibrations_that_give_most": [{"frequency_cm-1": 95, "part_pm_per_V": 1.69, "kinetic_energy": "47% on In and 43% on Se"}, {"frequency_cm-1": 166, "part_pm_per_V": -0.64, "kinetic_energy": "55% on Te, 22% on In and 19% on Se"}]}, "r_pm_per_V": {"r63": 4.73, "r52": 4.23, "r41": 4.1, "r13": 0.84, "r43": 0.84, "r22": 0.81, "r32": 0.57, "r51": 0.55, "r23": 0.53, "r31": -0.37, "r33": 0.28, "r11": 0.25, "r53": -0.25, "r62": 0.24, "r21": 0.2, "r12": -0.15, "r61": -0.05, "r42": -0.04}, "electrons_parts_pm_per_V": {"r63": 3.8, "r52": 3.84, "r41": 3.82, "r13": 0.4, "r43": 0.39, "r22": 0.36}, "ions_parts_pm_per_V": {"r63": 0.92, "r52": 0.39, "r41": 0.28, "r13": 0.44, "r43": 0.45, "r22": 0.45}, "refractive_indices_for_light_polarised": {"at θ = 87° from z and φ = 135° from x": 2.69, "at θ = 29° from z and φ = 40° from x": 2.696, "at θ = 61° from z and φ = −134° from x": 2.77}}, "ground_state": {"method": "r²SCAN+rVV10", "program": "dft", "energy_above_hull_meV_per_atom": 9, "magnetic_order": "none"}, "notes_on_the_results": {"notes": ["The electrons' response keeps r²SCAN's own gap, which is about 1.3 eV on its k-mesh, though a mesh can miss the band edges. The cell is clamped, as above its acoustic resonances, so the part that a piezoelectric strain adds is left out.", "The product n³r is largest for about the same light and field as r.", "The ratio of n³r to the clamped permittivity along the field is largest for about the same light and field as r."]}, "run_times": {"this_property": ["r²SCAN DFPT Raman tensors and χ⁽²⁾ with their ground state (7 atoms, 4×4×4 k-mesh, 648-point k-mesh for the density and further k-points of its own for the field's response): 17 min on 16 vCPUs (AMD EPYC).", "r²SCAN+rVV10 finite-difference Γ-point phonons with their ground state (7 atoms, 150 k-points): 2.3 min on 16 vCPUs (AMD EPYC).", "r²SCAN DFPT permittivity and Born charges with their ground state (7 atoms, 150 k-points, 648-point k-mesh for the density and further k-points of its own for the field's response): 4.0 min on 16 vCPUs (AMD EPYC).", "Together these used 6.2 vCPU-hours."]}}